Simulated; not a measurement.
{"formula": "NaB3H8", "space_group": "Pmmn", "property": "orbital make-up of the electronic states", "method": {"name": "r²SCAN+rVV10, with Löwdin's projections of the states", "program": "our DFT code", "known_error": "In our tests on 61 crystals, our DFT code and VASP agreed within 0.05 eV on a centre and 1 point on a share nine times in ten, but another choice of orbitals often changes a share by 10 to 60% of itself, and typically moves a centre by 0.1 eV, or by 0.3 for an early metal's d and 0.7 for a metal's p."}, "notes": ["Our DFT code projects the states on free atoms' orbitals, made orthogonal by Löwdin's method, and our own script averages over energy, so counts and shares are approximate.", "A shell's centre is the mean energy of the middle 80% of its filled states, over all its element's atoms, and its marks are the means around their 10% and 90% points. Its count includes its share of the bonds, so a formally empty shell has one too.", "Energies are from the valence-band top, and states are counted down to −12 eV, or −17 for B 2p. A shell may have gaps between its marks, so its centre is a mean and needn't be a level. Weight in a distant band can pull a mark far out, and the centre too.", "The shares of the highest filled and the lowest empty state are means over any states that are degenerate with them. Those within 0.3 eV can differ, since a flatter band nearby can outweigh that state.", "The rest of the states lies in shells that aren't named, such as most elements' outer s, or in no orbital, as between the atoms. Most metals' empty p shells aren't projected on, so their neighbours' counts and shares take in part of that weight.", "The remaining notes are on the crystal's structure and ground state.", "The gap in r²SCAN+rVV10 is typically 20 to 30% too narrow, by our tests."], "structure": {"origin_choice": 2, "cell": {"a": 4.572, "b": 7.515, "c": 5.896}, "sites": [["Na", "2a", 0.25, 0.25, 0.0505], ["B", "2b", 0.25, 0.75, 0.5152], ["B", "4e", 0.25, 0.6317, 0.2528], ["H", "4e", 0.25, 0.5668, 0.4507], ["H", "4f", 0.5267, 0.25, 0.3783], ["H", "8g", 0.0278, 0.5673, 0.1789]], "relaxed_in": "r²SCAN+rVV10", "starting_structure": "a calculated one from the Materials Project"}, "values": {"filled_shells": {"B 2p": {"electrons_per_atom": 2.6, "centre_eV": -2.14, "lower_mark_eV": -6.2, "upper_mark_eV": -0.3}, "H 1s": {"electrons_per_atom": 1.0, "centre_eV": -2.89, "lower_mark_eV": -8.0, "upper_mark_eV": -0.4}}, "shares_within_0.3_eV_of_the_valence_band_top_percent": {"B 2p": 60, "H 1s": 38, "the rest": 2}, "shares_within_0.3_eV_of_the_conduction_band_bottom_percent": {"H 1s": 43, "B 2p": 33, "the rest": 25}, "shares_of_the_highest_filled_state_percent": {"H 1s": 54, "B 2p": 46}, "shares_of_the_lowest_empty_state_percent": {"H 1s": 44, "B 2p": 32, "the rest": 24}}, "ground_state": {"method": "r²SCAN+rVV10", "program": "our DFT code", "energy_above_hull_meV_per_atom": 62, "magnetic_order": "none"}, "notes_on_the_results": {"notes": ["The remaining notes are on the crystal's structure and ground state.", "Another structure of this formula, a measured one (COD 4337144) in space group Pmn2_1, lies 6 meV per atom below the crystal."]}, "run_times": {"this_property": ["Our DFT code, r²SCAN+rVV10 single point with density of states (24 atoms, 120 k-points, 960-point k-mesh for the density of states): 14 s on 16 vCPUs (AMD EPYC)."]}}